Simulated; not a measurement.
{"series": "dissociative adsorption, as the face changes (reaction: B₂H₆(g) → BH₃* + BH₃(g); crystal: Si; cover of the other sites: H; site's atoms: Ge and Ge)", "what_changes": "the face", "about": "These values are gathered from the members' own records, and the series may have further members that aren't given here. A pair of members is compared in the methods that have both. The methods disagree on it if two put it in opposite orders, each by more than any stated margin, and it's otherwise too close to tell if one is within that margin. Signs are counted likewise. A percentage is null where the mean size is within the margin. Agreement between methods doesn't show that they're right.", "quantities": [{"quantity": "the largest rise on the whole way from the reactants to the products, any desorption included, in eV", "methods_and_checks": [{"for": ["(001)-2×1 with rebonded SB steps, at two neighbouring rebonded atoms at a step's foot (bare Ge and bare Ge)"], "about": "Plane-wave PAW DFT on slabs in the DFT code, with no zero-point terms. A learned potential proposed the structures, r²SCAN+rVV10 converged them, and any other method is a single point on those. This sort of step missed our check against measurements. Against 3 measured activation energies of hydrides' and HCl's sticking on Si(001) and Ge(001), with zero-point terms added and the lowest of our mechanisms for each, r²SCAN+rVV10 was off by 0.33 eV on average (98% of their mean size), and too low in each. On the same structures the error was 0.26 eV (77%) in HSE06-D3(BJ), 0.21 eV (62%) in rev-vdW-DF2, 0.19 eV (57%) in RPBE. An apparent activation energy of sticking is only a rough measure of the saddle's energy from the gas. RPBE has no dispersion term, so can put a state that dispersion binds, as it does a large adsorbed molecule, far too high. The methods' agreement is therefore also counted without it."}, {"for": ["(001)-2×1, at the two atoms of one dimer (bare Ge and bare Ge)", "(110), at two bonded surface atoms (bare Ge and bare Ge)"], "about": "Plane-wave PAW DFT on slabs in the DFT code, with no zero-point terms. A learned potential proposed the structures, r²SCAN+rVV10 converged them, and any other method is a single point on those. This sort of step missed our check against measurements. Against 3 measured activation energies of hydrides' and HCl's sticking on Si(001) and Ge(001), with zero-point terms added and the lowest of our mechanisms for each, r²SCAN+rVV10 was off by 0.33 eV on average (98% of their mean size), and too low in each. On the same structures the error was 0.26 eV (77%) in HSE06-D3(BJ), 0.21 eV (62%) in rev-vdW-DF2, 0.19 eV (57%) in RPBE. An apparent activation energy of sticking is only a rough measure of the saddle's energy from the gas. RPBE has no dispersion term, so can put a state that dispersion binds, as it does a large adsorbed molecule, far too high. The methods' agreement is therefore also counted without it. A value “on a cluster” is a hybrid's on the slab, corrected to the named method on a cluster that is cut from it, and so isn't independent of that hybrid's."}], "members": [{"member": "(001)-2×1 with rebonded SB steps, at two neighbouring rebonded atoms at a step's foot (bare Ge and bare Ge)", "note": "No path was found."}, {"member": "(001)-2×1, at the two atoms of one dimer (bare Ge and bare Ge)", "r²SCAN+rVV10": 0.83, "CCSD(T) on a cluster": 0.69, "HSE06-D3(BJ)": 0.95, "rev-vdW-DF2": 1.01, "RPBE": 0.9, "ωB97M-V": 0.8}, {"member": "(110), at two bonded surface atoms (bare Ge and bare Ge)", "note": "Its own record lists a doubt.", "r²SCAN+rVV10": 1.13, "CCSD(T) on a cluster": 1.03, "HSE06-D3(BJ)": 1.27, "rev-vdW-DF2": 1.27, "RPBE": 1.25, "ωB97M-V on a cluster": 1.15}], "agreement": {"margin": 0.03, "all methods but CCSD(T) on a cluster and RPBE and ωB97M-V on a cluster": {"on_each_member's_sign": {"agree": 2, "disagree": 0}, "on_each_pair's_order": {"agree": 1, "disagree": 0}}, "all methods": {"on_each_member's_sign": {"agree": 2, "disagree": 0}, "on_each_pair's_order": {"agree": 1, "disagree": 0}}, "HSE06-D3(BJ) against r²SCAN+rVV10": {"on_each_member's_sign": {"agree": 2, "disagree": 0}, "on_each_pair's_order": {"agree": 1, "disagree": 0}, "mean_difference": 0.13, "mean_absolute_difference_as_percent_of_the_mean_size": 13.3, "mean_absolute_difference_in_changes_between_members_as_percent_of_their_mean_size": 6.7}, "rev-vdW-DF2 against r²SCAN+rVV10": {"on_each_member's_sign": {"agree": 2, "disagree": 0}, "on_each_pair's_order": {"agree": 1, "disagree": 0}, "mean_difference": 0.16, "mean_absolute_difference_as_percent_of_the_mean_size": 16.3, "mean_absolute_difference_in_changes_between_members_as_percent_of_their_mean_size": 13.3}, "CCSD(T) on a cluster against r²SCAN+rVV10": {"on_each_member's_sign": {"agree": 2, "disagree": 0}, "on_each_pair's_order": {"agree": 1, "disagree": 0}, "mean_difference": -0.12, "mean_absolute_difference_as_percent_of_the_mean_size": 12.2, "mean_absolute_difference_in_changes_between_members_as_percent_of_their_mean_size": 13.3}, "RPBE against r²SCAN+rVV10": {"on_each_member's_sign": {"agree": 2, "disagree": 0}, "on_each_pair's_order": {"agree": 1, "disagree": 0}, "mean_difference": 0.095, "mean_absolute_difference_as_percent_of_the_mean_size": 9.7, "mean_absolute_difference_in_changes_between_members_as_percent_of_their_mean_size": 16.7}}}, {"quantity": "the adsorption energy, in eV", "methods_and_checks": [{"for": ["(001)-2×1 with rebonded SB steps, at two neighbouring rebonded atoms at a step's foot (bare Ge and bare Ge)"], "about": "Plane-wave PAW DFT on slabs in the DFT code, with no zero-point terms. A learned potential proposed the structures, r²SCAN+rVV10 converged them, and any other method is a single point on those. This sort of step missed our check against measurements. Against 3 measured activation energies of hydrides' and HCl's sticking on Si(001) and Ge(001), with zero-point terms added and the lowest of our mechanisms for each, r²SCAN+rVV10 was off by 0.33 eV on average (98% of their mean size), and too low in each. On the same structures the error was 0.26 eV (77%) in HSE06-D3(BJ), 0.21 eV (62%) in rev-vdW-DF2, 0.19 eV (57%) in RPBE. An apparent activation energy of sticking is only a rough measure of the saddle's energy from the gas. RPBE has no dispersion term, so can put a state that dispersion binds, as it does a large adsorbed molecule, far too high. The methods' agreement is therefore also counted without it."}, {"for": ["(001)-2×1, at the two atoms of one dimer (bare Ge and bare Ge)", "(110), at two bonded surface atoms (bare Ge and bare Ge)"], "about": "Plane-wave PAW DFT on slabs in the DFT code, with no zero-point terms. A learned potential proposed the structures, r²SCAN+rVV10 converged them, and any other method is a single point on those. This sort of step missed our check against measurements. Against 3 measured activation energies of hydrides' and HCl's sticking on Si(001) and Ge(001), with zero-point terms added and the lowest of our mechanisms for each, r²SCAN+rVV10 was off by 0.33 eV on average (98% of their mean size), and too low in each. On the same structures the error was 0.26 eV (77%) in HSE06-D3(BJ), 0.21 eV (62%) in rev-vdW-DF2, 0.19 eV (57%) in RPBE. An apparent activation energy of sticking is only a rough measure of the saddle's energy from the gas. RPBE has no dispersion term, so can put a state that dispersion binds, as it does a large adsorbed molecule, far too high. The methods' agreement is therefore also counted without it. A value “on a cluster” is a hybrid's on the slab, corrected to the named method on a cluster that is cut from it, and so isn't independent of that hybrid's."}], "members": [{"member": "(001)-2×1 with rebonded SB steps, at two neighbouring rebonded atoms at a step's foot (bare Ge and bare Ge)", "note": "Its own record lists a doubt.", "r²SCAN+rVV10": -0.23, "HSE06-D3(BJ)": -0.31, "rev-vdW-DF2": -0.29, "RPBE": 0.11}, {"member": "(001)-2×1, at the two atoms of one dimer (bare Ge and bare Ge)", "r²SCAN+rVV10": -0.33, "CCSD(T) on a cluster": -0.36, "HSE06-D3(BJ)": -0.42, "rev-vdW-DF2": -0.34, "RPBE": 0.18, "ωB97M-V": -0.43}, {"member": "(110), at two bonded surface atoms (bare Ge and bare Ge)", "note": "Its own record lists a doubt.", "r²SCAN+rVV10": -0.29, "CCSD(T) on a cluster": -0.31, "HSE06-D3(BJ)": -0.38, "rev-vdW-DF2": -0.28, "RPBE": 0.17, "ωB97M-V on a cluster": -0.36}], "agreement": {"margin": 0.03, "all methods but RPBE and CCSD(T) on a cluster and ωB97M-V on a cluster": {"on_each_member's_sign": {"agree": 3, "disagree": 0}, "on_each_pair's_order": {"agree": 2, "disagree": 0, "too_close_to_tell": 1}}, "all methods": {"on_each_member's_sign": {"agree": 0, "disagree": 3}, "on_each_pair's_order": {"agree": 0, "disagree": 2, "too_close_to_tell": 1}}, "HSE06-D3(BJ) against r²SCAN+rVV10": {"on_each_member's_sign": {"agree": 3, "disagree": 0}, "on_each_pair's_order": {"agree": 3, "disagree": 0}, "mean_difference": -0.0867, "mean_absolute_difference_as_percent_of_the_mean_size": 30.6, "mean_absolute_difference_in_changes_between_members_as_percent_of_their_mean_size": 10.0}, "rev-vdW-DF2 against r²SCAN+rVV10": {"on_each_member's_sign": {"agree": 3, "disagree": 0}, "on_each_pair's_order": {"agree": 2, "disagree": 0, "too_close_to_tell": 1}, "mean_difference": -0.02, "mean_absolute_difference_as_percent_of_the_mean_size": 9.4, "mean_absolute_difference_in_changes_between_members_as_percent_of_their_mean_size": 70.0}, "RPBE against r²SCAN+rVV10": {"on_each_member's_sign": {"agree": 0, "disagree": 3}, "on_each_pair's_order": {"agree": 0, "disagree": 2, "too_close_to_tell": 1}, "mean_difference": 0.437, "mean_absolute_difference_as_percent_of_the_mean_size": 154.1, "mean_absolute_difference_in_changes_between_members_as_percent_of_their_mean_size": 170.0}, "CCSD(T) on a cluster against r²SCAN+rVV10": {"on_each_member's_sign": {"agree": 2, "disagree": 0}, "on_each_pair's_order": {"agree": 1, "disagree": 0}, "mean_difference": -0.025, "mean_absolute_difference_as_percent_of_the_mean_size": 8.1, "mean_absolute_difference_in_changes_between_members_as_percent_of_their_mean_size": 25.0}}}, {"quantity": "the reaction energy, in eV", "methods_and_checks": [{"for": ["(001)-2×1 with rebonded SB steps, at two neighbouring rebonded atoms at a step's foot (bare Ge and bare Ge)"], "about": "Plane-wave PAW DFT on slabs in the DFT code, with no zero-point terms. A learned potential proposed the structures, r²SCAN+rVV10 converged them, and any other method is a single point on those. This sort of step missed our check against measurements. Against 3 measured activation energies of hydrides' and HCl's sticking on Si(001) and Ge(001), with zero-point terms added and the lowest of our mechanisms for each, r²SCAN+rVV10 was off by 0.33 eV on average (98% of their mean size), and too low in each. On the same structures the error was 0.26 eV (77%) in HSE06-D3(BJ), 0.21 eV (62%) in rev-vdW-DF2, 0.19 eV (57%) in RPBE. An apparent activation energy of sticking is only a rough measure of the saddle's energy from the gas. RPBE has no dispersion term, so can put a state that dispersion binds, as it does a large adsorbed molecule, far too high. The methods' agreement is therefore also counted without it."}, {"for": ["(001)-2×1, at the two atoms of one dimer (bare Ge and bare Ge)", "(110), at two bonded surface atoms (bare Ge and bare Ge)"], "about": "Plane-wave PAW DFT on slabs in the DFT code, with no zero-point terms. A learned potential proposed the structures, r²SCAN+rVV10 converged them, and any other method is a single point on those. This sort of step missed our check against measurements. Against 3 measured activation energies of hydrides' and HCl's sticking on Si(001) and Ge(001), with zero-point terms added and the lowest of our mechanisms for each, r²SCAN+rVV10 was off by 0.33 eV on average (98% of their mean size), and too low in each. On the same structures the error was 0.26 eV (77%) in HSE06-D3(BJ), 0.21 eV (62%) in rev-vdW-DF2, 0.19 eV (57%) in RPBE. An apparent activation energy of sticking is only a rough measure of the saddle's energy from the gas. RPBE has no dispersion term, so can put a state that dispersion binds, as it does a large adsorbed molecule, far too high. The methods' agreement is therefore also counted without it. A value “on a cluster” is a hybrid's on the slab, corrected to the named method on a cluster that is cut from it, and so isn't independent of that hybrid's."}], "members": [{"member": "(001)-2×1 with rebonded SB steps, at two neighbouring rebonded atoms at a step's foot (bare Ge and bare Ge)", "note": "Its own record lists a doubt.", "r²SCAN+rVV10": 0.76, "HSE06-D3(BJ)": 0.75, "rev-vdW-DF2": 0.65, "RPBE": 0.87}, {"member": "(001)-2×1, at the two atoms of one dimer (bare Ge and bare Ge)", "r²SCAN+rVV10": 0.49, "CCSD(T) on a cluster": 0.33, "HSE06-D3(BJ)": 0.53, "rev-vdW-DF2": 0.67, "RPBE": 0.9, "ωB97M-V": 0.37}, {"member": "(110), at two bonded surface atoms (bare Ge and bare Ge)", "note": "Its own record lists a doubt.", "r²SCAN+rVV10": 0.84, "CCSD(T) on a cluster": 0.72, "HSE06-D3(BJ)": 0.88, "rev-vdW-DF2": 0.99, "RPBE": 1.25, "ωB97M-V on a cluster": 0.79}], "agreement": {"margin": 0.03, "all methods but RPBE and CCSD(T) on a cluster and ωB97M-V on a cluster": {"on_each_member's_sign": {"agree": 3, "disagree": 0}, "on_each_pair's_order": {"agree": 2, "disagree": 0, "too_close_to_tell": 1}}, "all methods": {"on_each_member's_sign": {"agree": 3, "disagree": 0}, "on_each_pair's_order": {"agree": 2, "disagree": 0, "too_close_to_tell": 1}}, "HSE06-D3(BJ) against r²SCAN+rVV10": {"on_each_member's_sign": {"agree": 3, "disagree": 0}, "on_each_pair's_order": {"agree": 3, "disagree": 0}, "mean_difference": 0.0233, "mean_absolute_difference_as_percent_of_the_mean_size": 4.3, "mean_absolute_difference_in_changes_between_members_as_percent_of_their_mean_size": 14.3}, "rev-vdW-DF2 against r²SCAN+rVV10": {"on_each_member's_sign": {"agree": 3, "disagree": 0}, "on_each_pair's_order": {"agree": 2, "disagree": 0, "too_close_to_tell": 1}, "mean_difference": 0.0733, "mean_absolute_difference_as_percent_of_the_mean_size": 21.1, "mean_absolute_difference_in_changes_between_members_as_percent_of_their_mean_size": 82.9}, "RPBE against r²SCAN+rVV10": {"on_each_member's_sign": {"agree": 3, "disagree": 0}, "on_each_pair's_order": {"agree": 2, "disagree": 0, "too_close_to_tell": 1}, "mean_difference": 0.31, "mean_absolute_difference_as_percent_of_the_mean_size": 44.5, "mean_absolute_difference_in_changes_between_members_as_percent_of_their_mean_size": 85.7}, "CCSD(T) on a cluster against r²SCAN+rVV10": {"on_each_member's_sign": {"agree": 2, "disagree": 0}, "on_each_pair's_order": {"agree": 1, "disagree": 0}, "mean_difference": -0.14, "mean_absolute_difference_as_percent_of_the_mean_size": 21.1, "mean_absolute_difference_in_changes_between_members_as_percent_of_their_mean_size": 11.4}}}]}